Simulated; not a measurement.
{"formula": "Y3PdZn3", "space_group": "Imm2", "property": "Bader charges", "method": {"name": "r²SCAN, with Bader's analysis of the density", "program": "our DFT code", "known_error": "In our tests on over 100 crystals, our DFT code's and VASP's mean charges of an element differed by 0.01 e in the median, and by about 0.3 e at most, in perchlorates, where our DFT code's match a calculation with all the electrons."}, "notes": ["Sites are numbered by element in the order of the structure's list, and are given only where an element's atoms differ by 0.05 e or more.", "A Bader charge is not an oxidation state: in a salt it's usually smaller, and in an alloy it also counts how the atoms share the space.", "Our own script averages the atoms' charges, and gives any maximum of the density on a bond between two like atoms of a non-metal or metalloid to those atoms.", "Electrons between the atoms, as in an electride, count as an atom's unless the density has a maximum there."], "caution": "The crystal's structure or ground state is in some doubt; see the notes after the results.", "structure": {"cell": {"a": 3.739, "b": 4.386, "c": 18.837}, "sites": [["Y", "2a", 0, 0, 0], ["Y", "2a", 0, 0, 0.3763], ["Y", "2b", 0, 0.5, 0.1803], ["Pd", "2b", 0, 0.5, 0.6187], ["Zn", "2a", 0, 0, 0.5436], ["Zn", "2a", 0, 0, 0.8241], ["Zn", "2b", 0, 0.5, 0.7529]], "relaxed_in": "r²SCAN", "starting_structure": "a calculated one from the Alexandria database"}, "values": {"mean_charges_e": {"Y": 1.55, "Pd": -1.45, "Zn": -1.06}, "charges_of_unlike_sites_e": {"Y1": 1.47, "Y2": 1.45, "Y3": 1.72, "Zn1": -1.15, "Zn2": -1.29, "Zn3": -0.76}, "mean_basin_volumes_Å3": {"Y": 18.0, "Pd": 25.6, "Zn": 24.9}}, "ground_state": {"method": "r²SCAN", "program": "our DFT code", "energy_above_hull_meV_per_atom": 52, "magnetic_order": "ferromagnetic", "kind_of_order_is_decided_in_this_method": false}, "notes_on_the_results": {"notes": ["The remaining notes are on the crystal's structure and ground state.", "The magnetic order is undecided, since a rougher run with opposed spins, which are slight within the atomic spheres, ended near or below parallel spins and wasn't followed up. DFT often gives a metal weak moments that the real one lacks, so this one's may not be real."]}, "run_times": {"this_property": ["Our DFT code, r²SCAN single point with Bader charges (7 atoms, 560 k-points, spin-polarised): 74 s on 16 vCPUs (AMD EPYC)."]}}